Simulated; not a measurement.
{"material": "amorphous Sr₀.₇Si₀.₃O₁.₃ on 4H-SiC", "family": "amorphous insulators on GaN and silicon carbide", "design": {"channel": "4H-SiC", "host": "Sr", "guest": "Si", "share": 0.3, "nitrogen": 0}, "what": "one cell of amorphous Sr₀.₇Si₀.₃O₁.₃", "formula": "Sr32O60Si14", "method": "Quenched from the melt with the learned potential PET-MAD, which also gave the vibrations, and relaxed with its cell in r²SCAN (our DFT code). The gap with vibrations is from one snapshot, so its difference from the gap at rest is noisy. A gap is at Γ. It passes over one filled level for every 20 anions, and up to as many empty ones that are spread over fewer than ten atoms. Our DFT code is version 0.2.0, and VASP is version 6.6.1, in our patched build r10. PET-MAD gives forces in two ways, as the gradient of its energy and by a quicker direct prediction, which needn't agree with it. This cell was quenched with the gradient, and the glasses in the method's own check against measurements with the direct forces. The optical permittivity is from r²SCAN in VASP.", "check_against_measurements": {"summary": "Barriers for holes were compared with 18 photoemission values from three groups, mostly of simple oxides on GaN. A change of insulator within one group's values was 0.63 eV off, against 1.03 eV for predicting no change, but among the metal oxides alone it was hardly better than predicting no change. Barriers for electrons failed the same check (1.6 eV off, no better than no change), and oxynitrides, the interface's own dipole and the other properties are unchecked.", "properties": {"barrier for holes": {"bar": "missed, with an error in a change of 0.63 eV, where 0.5 was allowed and predicting no change gives 1.03", "least_change_taken_as_resolved": "0.65 eV"}}, "failed": {"barrier for electrons": "an error in a change of 1.63 eV, against a bar of 0.50 and 1.60 for predicting no change"}}, "known_limit": "Against 12 measured cases on GaN and SiC, ten of this method's conduction edges were within about 0.8 eV, as often high as low. MgO's was about 3 eV too low, and that of an oxide of Al and Ti 1.5 eV too high. So a change in the barrier for electrons between insulators was no better than predicting none.", "caveats": ["By our own rule, a cell is partly crystallised if its cations' strongest Bragg peak is over half a perfect crystal's. Glassy ones have 0.15 to 0.4 of it, and some lie between.", "The hybrid's gaps of these glasses can miss those of real films by about 2 eV either way. Silica's is 9.9 eV against a measured 8.9 (Afanas'ev and Stesmans, 2000), and MgO's barriers on GaN are 2.3 eV for holes and 0.1 for electrons, against a measured 1.2 and 2.8 (Supardan and colleagues, 2019)."], "quench_ps": 13.8, "partly_crystallised": false, "density_g_cm3": 3.947, "optical_permittivity_zz": 2.849, "gap_ev": {"r2scan": 3.702, "hse06": 4.679, "dielectric_dependent_pbe0": 6.308, "dielectric_dependent_pbe0_with_vibrations": 6.017}, "cations": {"Si": {"anions_around": 4.0, "median_bond_angstrom": 1.638}, "Sr": {"anions_around": 6.156, "median_bond_angstrom": 2.567}}, "largest_force_left_ev_angstrom": 0.235, "structure_from_learned_potential": {"lattice_angstrom": [[12.172, 0.0, 0.0], [0.0, 12.172, 0.0], [0.0, 0.0, 12.172]], "sites_fractional": [["O", 0.6463, 0.6722, 0.0259], ["Sr", 0.6411, 0.0895, 0.2757], ["O", 0.3379, 0.4473, 0.2747], ["Sr", 0.0522, 0.075, 0.0003], ["O", 0.2268, 0.1679, 0.4103], ["O", 0.1321, 0.0894, 0.1728], ["Si", 0.5617, 0.5186, 0.4817], ["Sr", 0.7992, 0.0587, 0.7582], ["Sr", 0.3346, 0.0055, 0.4609], ["Si", 0.7937, 0.087, 0.0191], ["Si", 0.2264, 0.6952, 0.8034], ["Si", 0.3551, 0.8747, 0.6837], ["Sr", 0.0034, 0.9912, 0.3048], ["O", 0.2772, 0.3505, 0.7198], ["O", 0.2474, 0.4782, 0.55], ["O", 0.2805, 0.5795, 0.8353], ["Sr", 0.8618, 0.5709, 0.0375], ["O", 0.6708, 0.5248, 0.562], ["O", 0.4558, 0.4632, 0.0849], ["Sr", 0.8722, 0.3154, 0.9291], ["O", 0.2145, 0.6963, 0.3758], ["O", 0.5054, 0.4009, 0.508], ["Sr", 0.4004, 0.5198, 0.6799], ["Si", 0.1165, 0.2349, 0.4395], ["O", 0.0769, 0.4374, 0.6918], ["O", 0.8816, 0.1668, 0.0808], ["O", 0.9514, 0.9369, 0.6814], ["Sr", 0.598, 0.0231, 0.5587], ["O", 0.2368, 0.4154, 0.0838], ["Sr", 0.2313, 0.2504, 0.2078], ["Sr", 0.9373, 0.557, 0.7484], ["Sr", 0.6648, 0.4631, 0.8141], ["O", 0.5039, 0.1473, 0.435], ["Sr", 0.1759, 0.5063, 0.3705], ["O", 0.8677, 0.9915, 0.9545], ["O", 0.1488, 0.8374, 0.2126], ["O", 0.1534, 0.9035, 0.4197], ["O", 0.8345, 0.1274, 0.3458], ["Si", 0.321, 0.893, 0.925], ["Sr", 0.8034, 0.5528, 0.404], ["Sr", 0.2583, 0.1277, 0.791], ["O", 0.9894, 0.4797, 0.9305], ["Sr", 0.4373, 0.6559, 0.9856], ["Sr", 0.7814, 0.8379, 0.0931], ["O", 0.4128, 0.877, 0.018], ["Sr", 0.1277, 0.7056, 0.075], ["O", 0.6695, 0.9344, 0.3971], ["Si", 0.2103, 0.822, 0.3295], ["O", 0.254, 0.9528, 0.6482], ["O", 0.5398, 0.318, 0.7434], ["Si", 0.5068, 0.1883, 0.7615], ["O", 0.8394, 0.8639, 0.2733], ["O", 0.7402, 0.8957, 0.6493], ["Sr", 0.4932, 0.3101, 0.31], ["O", 0.8249, 0.3708, 0.7376], ["O", 0.6122, 0.1078, 0.7393], ["O", 0.8781, 0.8931, 0.4776], ["O", 0.2554, 0.7735, 0.9141], ["O", 0.9475, 0.749, 0.0276], ["O", 0.1475, 0.2855, 0.5631], ["Si", 0.3354, 0.4828, 0.1429], ["O", 0.0988, 0.7069, 0.7768], ["O", 0.5658, 0.6541, 0.8202], ["O", 0.3917, 0.9107, 0.8102], ["O", 0.7278, 0.1569, 0.9266], ["O", 0.4802, 0.6189, 0.5184], ["Sr", 0.6907, 0.3167, 0.593], ["Sr", 0.6306, 0.7315, 0.6083], ["Sr", 0.558, 0.2664, 0.0326], ["Sr", 0.5682, 0.9916, 0.9187], ["O", 0.5905, 0.5292, 0.3516], ["O", 0.4551, 0.1638, 0.8833], ["Si", 0.1866, 0.3966, 0.6341], ["Sr", 0.1624, 0.4058, 0.8955], ["O", 0.6983, 0.0247, 0.091], ["Si", 0.8672, 0.1883, 0.4577], ["O", 0.2349, 0.9896, 0.9463], ["Si", 0.8633, 0.8637, 0.6089], ["O", 0.8374, 0.5039, 0.2226], ["O", 0.4565, 0.8759, 0.6008], ["O", 0.6538, 0.2906, 0.2107], ["Si", 0.6694, 0.7028, 0.895], ["Sr", 0.3103, 0.9975, 0.1562], ["O", 0.4153, 0.143, 0.6726], ["Sr", 0.9115, 0.8122, 0.8487], ["O", 0.691, 0.8341, 0.8896], ["O", 0.8977, 0.7366, 0.635], ["Sr", 0.8509, 0.3037, 0.2344], ["O", 0.0713, 0.2126, 0.8509], ["O", 0.7377, 0.7332, 0.4295], ["O", 0.0921, 0.3273, 0.349], ["O", 0.3401, 0.8634, 0.3161], ["Sr", 0.9773, 0.2602, 0.6777], ["O", 0.4161, 0.1706, 0.1773], ["O", 0.0053, 0.1632, 0.4698], ["O", 0.314, 0.617, 0.1414], ["Sr", 0.6468, 0.4943, 0.1571], ["Sr", 0.4154, 0.6724, 0.3332], ["Si", 0.7755, 0.8544, 0.3892], ["O", 0.8444, 0.3205, 0.4485], ["O", 0.8132, 0.1503, 0.5745], ["O", 0.3006, 0.7481, 0.7003], ["Sr", 0.1031, 0.8241, 0.595], ["O", 0.7803, 0.6397, 0.851], ["O", 0.7131, 0.4144, 0.9892], ["Sr", 0.3735, 0.2649, 0.5369]]}, "structure_after_r2scan": {"lattice_angstrom": [[11.432, 0.37, 0.005], [0.37, 12.188, 0.483], [0.005, 0.483, 12.582]], "sites_fractional": [["O", 0.677, 0.6572, 0.0322], ["Sr", 0.6473, 0.0816, 0.2606], ["O", 0.3491, 0.414, 0.26], ["Sr", 0.073, 0.0448, 0.0676], ["O", 0.2183, 0.1471, 0.3997], ["O", 0.2159, 0.1869, 0.037], ["Si", 0.5514, 0.5067, 0.5131], ["Sr", 0.8763, 0.0603, 0.769], ["Sr", 0.3946, 0.9927, 0.3919], ["Si", 0.8026, 0.071, 0.0174], ["Si", 0.2523, 0.6945, 0.8003], ["Si", 0.3492, 0.9092, 0.6822], ["Sr", 0.9644, 0.9792, 0.3595], ["O", 0.1306, 0.447, 0.6539], ["O", 0.2414, 0.518, 0.4771], ["O", 0.3242, 0.5781, 0.8164], ["Sr", 0.9054, 0.542, 0.0366], ["O", 0.6651, 0.5141, 0.5907], ["O", 0.4179, 0.4316, 0.0513], ["Sr", 0.9067, 0.2931, 0.9195], ["O", 0.1587, 0.6973, 0.2856], ["O", 0.4966, 0.3863, 0.5456], ["Sr", 0.3486, 0.4701, 0.6627], ["Si", 0.1102, 0.2347, 0.4141], ["O", 0.0091, 0.4946, 0.4719], ["O", 0.8752, 0.1495, 0.0925], ["O", 0.954, 0.9082, 0.6766], ["Sr", 0.6295, 0.0324, 0.5641], ["O", 0.2051, 0.5087, 0.1096], ["Sr", 0.2654, 0.2421, 0.2147], ["Sr", 0.9712, 0.5463, 0.7497], ["Sr", 0.6861, 0.482, 0.8214], ["O", 0.4963, 0.1472, 0.4604], ["Sr", 0.0732, 0.5149, 0.2835], ["O", 0.9006, 0.9765, 0.98], ["O", 0.1168, 0.911, 0.2161], ["O", 0.1202, 0.8563, 0.4229], ["O", 0.8109, 0.1319, 0.3741], ["Si", 0.3386, 0.8759, 0.9232], ["Sr", 0.8041, 0.538, 0.4336], ["Sr", 0.2261, 0.1188, 0.8358], ["O", 0.0301, 0.4422, 0.9182], ["Sr", 0.4658, 0.6354, 0.9758], ["Sr", 0.7982, 0.8207, 0.1115], ["O", 0.4506, 0.862, 0.9985], ["Sr", 0.1717, 0.7266, 0.0966], ["O", 0.6148, 0.9307, 0.4036], ["Si", 0.18, 0.8253, 0.3111], ["O", 0.2549, 0.0091, 0.6527], ["O", 0.5484, 0.3368, 0.8126], ["Si", 0.4762, 0.2273, 0.8004], ["O", 0.8037, 0.8785, 0.2935], ["O", 0.7246, 0.8815, 0.6849], ["Sr", 0.5163, 0.3156, 0.3592], ["O", 0.8431, 0.3774, 0.7434], ["O", 0.5418, 0.1482, 0.7152], ["O", 0.8256, 0.8941, 0.4978], ["O", 0.2855, 0.7544, 0.9108], ["O", 0.9765, 0.7239, 0.0507], ["O", 0.1555, 0.3174, 0.5033], ["Si", 0.3436, 0.4888, 0.1476], ["O", 0.1139, 0.6942, 0.7856], ["O", 0.6002, 0.6794, 0.8302], ["O", 0.3873, 0.927, 0.8084], ["O", 0.7508, 0.1404, 0.9095], ["O", 0.4584, 0.6061, 0.5421], ["Sr", 0.6784, 0.3078, 0.6412], ["Sr", 0.5993, 0.7268, 0.6196], ["Sr", 0.5938, 0.2817, 0.025], ["Sr", 0.5961, 0.9804, 0.8683], ["O", 0.5821, 0.5105, 0.3853], ["O", 0.4642, 0.1516, 0.9137], ["Si", 0.1333, 0.4553, 0.5243], ["Sr", 0.2267, 0.3947, 0.9448], ["O", 0.6911, 0.0179, 0.079], ["Si", 0.8488, 0.1962, 0.4743], ["O", 0.2314, 0.9514, 0.9654], ["Si", 0.8461, 0.8458, 0.6265], ["O", 0.8591, 0.4982, 0.2337], ["O", 0.4603, 0.9027, 0.6062], ["O", 0.6468, 0.2968, 0.2123], ["Si", 0.7077, 0.7047, 0.909], ["Sr", 0.3918, 0.046, 0.0723], ["O", 0.3429, 0.2684, 0.7562], ["Sr", 0.949, 0.801, 0.874], ["O", 0.7371, 0.8314, 0.9159], ["O", 0.892, 0.7176, 0.6328], ["Sr", 0.8536, 0.2951, 0.2337], ["O", 0.0289, 0.1688, 0.806], ["O", 0.7096, 0.7248, 0.44], ["O", 0.0702, 0.2995, 0.3022], ["O", 0.321, 0.8331, 0.3147], ["Sr", 0.9956, 0.289, 0.6509], ["O", 0.4353, 0.1145, 0.2289], ["O", 0.9975, 0.1769, 0.4746], ["O", 0.3989, 0.6076, 0.1598], ["Sr", 0.6507, 0.5032, 0.1768], ["Sr", 0.3687, 0.6303, 0.3572], ["Si", 0.7332, 0.8495, 0.4035], ["O", 0.8082, 0.3246, 0.4623], ["O", 0.8106, 0.1474, 0.5927], ["O", 0.2954, 0.7829, 0.7011], ["Sr", 0.1005, 0.7888, 0.5976], ["O", 0.8248, 0.6358, 0.8678], ["O", 0.7415, 0.4111, 0.0012], ["Sr", 0.346, 0.1891, 0.5728]]}, "run_times": ["r²SCAN and HSE06 on the channel's crystal in our DFT code (8 atoms): 8 s on 16 vCPUs (Intel Xeon).", "melt and quench of the insulator on the channel with PET-MAD, 10 runs (279 atoms): 825 to 1,529 s each on 16 vCPUs (AMD EPYC, Intel Xeon).", "r²SCAN relaxation of the stack in our DFT code, 10 runs (375 atoms): 237 to 574 s each on 16 vCPUs (Intel Xeon).", "melt, quench and vibrations of the glass with PET-MAD, on its energy's gradient, 6 runs (106 atoms): 2,519 to 3,505 s each on 4 vCPUs (AMD EPYC).", "r²SCAN relaxation of the glass in our DFT code, 6 runs (106 atoms): 272 to 932 s each on 16 vCPUs (AMD EPYC, Intel Xeon).", "levels of the glass in our DFT code, once with HSE06 and twice with dielectric-dependent PBE0, 6 runs (106 atoms): 210 to 1,200 s each on 16 vCPUs (AMD EPYC, Intel Xeon)."]}